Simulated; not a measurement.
{"formula": "Ba3O2At2", "space_group": "C2/m", "property": "refractive index and optical absorption", "method": {"name": "r²SCAN+rVV10 by independent particles, moved to HSE06's gap, without excitons, local fields, phonons or spin–orbit coupling", "program": "dft", "known_error": "In our tests on 54 crystals with direct gaps over 1.2 eV, it missed the refractive index measured below the gap by 3% on average, while Abbe numbers were about a quarter too high, and absorption near the edge was often only half the measured."}, "notes": ["If p, d or f levels of At form a band edge, spin–orbit coupling mixes them, which can brighten a weak or forbidden transition, though not one that parity forbids, and can shrink the spread between polarisations.", "The onsets share the error of HSE06's gap. We have no test against measurement on compounds of Po or At, and in our tests on 56 of Tl, Pb or Bi, HSE06 without spin–orbit coupling missed the measured gap by 0.5 eV on average, and was usually too wide.", "The remaining notes are on the crystal's structure and ground state.", "Nearly all the compounds of At from which the hull is built are copies of like elements' compounds, so a missing competing phase is likelier than usual.", "Spin–orbit coupling, left out unless a result names it, is strong in At. In our r²SCAN tests it raised four astatides' formation energies by 0.2 eV per At atom, lowered KAtF₄'s by as much, and narrowed the astatides' gaps by up to 0.9 eV.", "The gap in r²SCAN+rVV10 is typically 20 to 30% too narrow, by our tests."], "caution": "Some of these results are doubtful; see the notes after them.", "structure": {"cell": {"a": 14.31, "b": 4.398, "c": 9.049, "beta": 124.44}, "sites": [["Ba", "2a", 0, 0, 0], ["Ba", "4i", 0.1969, 0, 0.7916], ["O", "4i", 0.1954, 0, 0.0678], ["At", "4i", 0.4204, 0, 0.637]], "relaxed_in": "r²SCAN+rVV10", "starting_structure": "a guess, made by putting other elements into another crystal's structure, with its cell estimated from like compounds, by learned potentials and a fit to DFT's volumes"}, "values": {"refractive_index_at_long_wavelengths": 2.0, "electronic_permittivity": 3.98, "refractive_index_at_589_nm": 2.06, "refractive_index_at_589_nm_by_polarisation": {"perpendicular to the bc plane": 2.0, "along b": 2.06, "along c": 2.11}, "birefringence_at_long_wavelengths": 0.091, "birefringence_at_589_nm": 0.106, "abbe_number": 22, "onset_of_direct_absorption_at_1_per_μm_eV": 3.68, "onset_above_band_gap_eV": 0.29, "onset_of_direct_absorption_at_10_per_μm_eV": 4.85, "direct_absorption_at_589_nm_per_μm": 0, "efficiency_of_an_ideal_solar_cell_0.5_μm_thick_by_direct_absorption_percent": 0.6}, "ground_state": {"method": "r²SCAN+rVV10", "program": "dft", "energy_above_hull_meV_per_atom": 22, "magnetic_order": "none"}, "notes_on_the_results": {"notes": ["Every transition is moved up by 0.80 eV, which makes the least direct gap 3.55 eV, as in HSE06. The band gap in HSE06 is 3.40 eV, and without phonons nothing is absorbed between the two.", "The transition across r²SCAN+rVV10's least direct gap, at Γ, is weak: its Kane energy 2|p|²/m is 0.59 eV, as a mean over polarisations. The first transition at that point whose mean Kane energy is 1 eV or more lies 0.98 eV higher.", "Some polarisation reaches 1 per μm at 3.58 eV, and at 4.22 eV all of them do, a spread of 0.64 eV. The first polarisation lies at 21° from c and the last along a, 36° apart.", "Up to 11 eV, the mean ε₂, smoothed by 0.1 eV, has a peak of 6.8 at 7.0 eV.", "Spin–orbit coupling, which is left out, narrows the least direct gap by 0.52 eV, and may move the onsets by as much. A solar cell's efficiency could be far from this one."]}, "run_times": {"this_property": ["HSE06 single point with band energies (7 atoms, 54 k-points, bands at 6 k-points): 28 s on 16 vCPUs (Intel Xeon).", "r²SCAN+rVV10 single point with independent-particle optics, 2 runs (7 atoms, 81 k-points): 61 s (1 k-point for the optics, 32 empty bands) and 9.5 min (56 empty bands, k·p interpolation between the k-points) on 4 vCPUs (Intel Xeon).", "Together these used 49 vCPU-minutes."]}}